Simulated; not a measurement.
{"formula": "Na2Cu(CO3)(PO4)", "space_group": "P2_1/m", "property": "electric field gradients and quadrupole couplings", "method": {"name": "r²SCAN", "program": "dft", "known_error": "In our tests on 74 crystals, none a known magnet or with a U, 83 quadrupole couplings lay typically 10% from the measured ones, but small ones can be far off, and in four salts with nearly degenerate d orbitals Fe's Mössbauer splittings were mostly 1.6 to 3 times too large."}, "notes": ["The gradients are for atoms at rest. Vzz is the tensor's principal value of largest size. A coupling is the size of eQVzz/h, for the isotope's tabulated quadrupole moment Q (Stone, IAEA, INDC(NDS)-0833, 2021). A site's number counts its element's sites in the structure's order.", "The gradients are those of the magnetic state, whose order, uneven filling of the orbitals or slight distortion can give a site a gradient or an asymmetry that the structure's symmetry forbids. Where it makes a site's atoms differ, the largest is given. An NQR line leaves out the hyperfine field of that order, which would split it.", "The remaining notes are on the crystal's structure and ground state.", "r²SCAN can choose the wrong magnetic order, or give one to a crystal that really has none."], "caution": "Some of these results are doubtful; see the notes after them.", "values": {"sites": {"Na": {"Vzz_1e21_V_per_m2": 0.87, "asymmetry": 0.96, "isotope": "23Na", "quadrupole_coupling_size_MHz": 2.2, "highest_NQR_line_MHz": 1.26}, "Cu": {"Vzz_1e21_V_per_m2": 4.21, "asymmetry": 0.48, "Vzz_axis": "along b (towards a neighbouring O)", "isotope": "63Cu", "quadrupole_coupling_size_MHz": 22.4, "highest_NQR_line_MHz": 11.6}, "C": {"Vzz_1e21_V_per_m2": 2.93, "asymmetry": 0.34}, "P": {"Vzz_1e21_V_per_m2": 0.49, "asymmetry": 0.12}, "O1": {"Vzz_1e21_V_per_m2": 8.9, "asymmetry": 0.64, "isotope": "17O", "quadrupole_coupling_size_MHz": 5.51, "highest_NQR_line_MHz": 1.55}, "O2": {"Vzz_1e21_V_per_m2": 10.4, "asymmetry": 0.91, "isotope": "17O", "quadrupole_coupling_size_MHz": 6.46, "highest_NQR_line_MHz": 1.73}, "O3": {"Vzz_1e21_V_per_m2": 9.14, "asymmetry": 0.8, "isotope": "17O", "quadrupole_coupling_size_MHz": 5.66, "highest_NQR_line_MHz": 1.55}, "O4": {"Vzz_1e21_V_per_m2": 9.48, "asymmetry": 0.59, "isotope": "17O", "quadrupole_coupling_size_MHz": 5.87, "highest_NQR_line_MHz": 1.66}, "O5": {"Vzz_1e21_V_per_m2": 9.12, "asymmetry": 0.52, "isotope": "17O", "quadrupole_coupling_size_MHz": 5.65, "highest_NQR_line_MHz": 1.62}, "O6": {"Vzz_1e21_V_per_m2": 10.2, "asymmetry": 0.51, "isotope": "17O", "quadrupole_coupling_size_MHz": 6.32, "highest_NQR_line_MHz": 1.81}}}, "structure": {"cell": {"a": 5.103, "b": 6.376, "c": 8.891, "beta": 91.3}, "sites": [["Na", "4f", 0.2398, 0.0111, 0.2586], ["Cu", "2e", 0.2134, 0.25, 0.8544], ["C", "2e", 0.2737, 0.25, 0.5806], ["P", "2e", 0.7112, 0.25, 0.0748], ["O", "2e", 0.0455, 0.25, 0.6408], ["O", "2e", 0.3088, 0.25, 0.4431], ["O", "2e", 0.408, 0.25, 0.0516], ["O", "2e", 0.465, 0.25, 0.6799], ["O", "2e", 0.839, 0.25, 0.9205], ["O", "4f", 0.2032, 0.5586, 0.8305]], "relaxed_in": "r²SCAN", "starting_structure": "a calculated one from the Materials Project"}, "ground_state": {"method": "r²SCAN", "program": "dft", "energy_above_hull_meV_per_atom": 7, "magnetic_order": "antiferromagnetic"}, "notes_on_the_results": {"notes": ["By Löwdin's projections, Cu's d orbitals hold 9.05 electrons, and dxy + dx²−y² − (dxz + dyz)/2 − dz² is +0.15, with z along the axis of Vzz. These counts move charge from anions to cations, so they compare only between sites with like neighbours, and to about 0.03 electron. A positive imbalance makes Vzz more positive, but uneven p orbitals, which aren't counted, often outweigh it.", "Where the asymmetry is near 1, Vzz's sign and axis say little.", "The remaining notes are on the crystal's structure and ground state.", "Without a U, the gap in r²SCAN of a compound with moments on an open d shell can be several times too narrow."]}, "run_times": {"this_property": ["r²SCAN single point with electric field gradients (48 atoms, 60 k-points, spin-polarised): 2.4 min on 16 vCPUs (Intel Xeon).", "r²SCAN single point (48 atoms, 60 k-points, spin-polarised): 2.7 min on 16 vCPUs (Intel Xeon).", "Together these used 83 vCPU-minutes."]}}